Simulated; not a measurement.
{"formula": "YbMnIrGe2", "space_group": "I-4m2", "property": "plasma frequency and Fermi velocity", "method": {"name": "r²SCAN", "program": "The DFT code and BoltzTraP2 26.3.1", "known_error": "In our tests on 28 metals, its plasma frequencies missed the measured ones by 13% in the median and were mostly too high, most of all in the magnets Fe and FeSn, at 1.7 and 2.6 times the measured."}, "notes": ["BoltzTraP2 interpolated the bands from 853 irreducible k-points. The sums over the Fermi surface are at 300 K, without spin–orbit coupling, averaged over magnetic domains. The plasma frequency is Drude's, unscreened. All electrons are taken to have one mean free path λ, which isn't calculated. Correlations that make electrons heavier are left out.", "These are the figures of the magnetic order that is given, and can change much with that order.", "The remaining notes are on the crystal's structure and ground state.", "r²SCAN binds trivalent Yb too weakly, by about 0.6 eV for each Yb atom beyond its usual error, and divalent YbCl₂ by 0.4, in our tests against measurement. It also puts Yb's filled 4f levels too high, which narrows the gap of a compound of divalent Yb or closes it.", "r²SCAN can give a metal moments that are too large, or that the real one lacks, and can choose the wrong order."], "caution": "The crystal's structure or ground state is in some doubt; see the notes after the results.", "values": {"plasma_frequency_eV": 2.16, "rms_fermi_velocity_1e5_m_per_s": 1.95, "resistivity_times_mean_free_path_1e-16_ohm_m2": 24.3, "lowest_plasma_frequency_eV": 1.9, "highest_plasma_frequency_eV": 2.28, "resistivity_times_mean_free_path_along_best_axis_1e-16_ohm_m2": 22.2, "resistivity_times_mean_free_path_along_worst_axis_1e-16_ohm_m2": 29.7, "spin_polarisation_of_current_percent": 22}, "structure": {"cell": {"a": 4.019, "c": 10.83}, "sites": [["Yb", "2a", 0, 0, 0], ["Mn", "2c", 0, 0.5, 0.25], ["Ir", "2d", 0, 0.5, 0.75], ["Ge", "4e", 0, 0, 0.3844]], "relaxed_in": "r²SCAN", "starting_structure": "a calculated one from the Open Quantum Materials Database"}, "ground_state": {"method": "r²SCAN", "program": "dft", "energy_above_hull_meV_per_atom": 0, "magnetic_order": "ferrimagnetic"}, "notes_on_the_results": {"notes": ["The plasma frequency is 2.28 eV in the ab plane and 1.90 along c, with a root mean square of 2.16.", "The resistivity times λ is 22.2 × 10⁻¹⁶ Ω m² in the ab plane and 29.7 along c, with a harmonic mean of 24.3.", "The mean plasma frequency is 1.69 eV for the majority spin and 1.35 eV for the minority spin, which add in squares. In these sums the two spins have 0.27 and 0.55 states per eV and atom, with root-mean-square velocities of 2.65 and 1.49 × 10⁵ m/s. With one relaxation time, the current's spin polarisation is 22%, in favour of the majority spin.", "The remaining notes are on the crystal's structure and ground state.", "In its magnetic order, a distortion shifts atoms by up to 0.01 Å, which is averaged out in the structure that is given.", "Spin–orbit coupling takes the ground state's density of states at the Fermi level from 0.86 to 1.87 per eV per atom. So large a change may come from a sharp peak, and is then unreliable."]}, "run_times": {"this_property": ["r²SCAN single point with band energies, 6 runs (10 atoms, 540 k-points, spin-polarised): from 53 s (bands at 320 k-points) to 2.6 min (bands at 427 k-points) on 16 vCPUs, summing to 11 min.", "BoltzTraP2, band interpolation and Boltzmann transport, 3 runs (10 atoms): from 9 s (30 bands, 134 irreducible k-points) to 13 s (31 bands, 853 irreducible k-points) on 4 vCPUs (AMD EPYC), summing to 34 s.", "Together these used 2.9 vCPU-hours."]}}